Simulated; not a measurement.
{"formula": "Rh3Al", "space_group": "I4/mmm", "property": "orbital make-up of the electronic states", "method": {"name": "r²SCAN, with Löwdin's projections of the states", "program": "our DFT code", "known_error": "In our tests on 61 crystals, our DFT code and VASP agreed within 0.05 eV on a centre and 1 point on a share nine times in ten, but another choice of orbitals often changes a share by 10 to 60% of itself, and typically moves a centre by 0.1 eV, or by 0.3 for an early metal's d and 0.7 for a metal's p."}, "notes": ["Our DFT code projects the states on free atoms' orbitals, made orthogonal by Löwdin's method, and our own script averages over energy, so counts and shares are approximate.", "A shell's centre is the mean energy of the middle 80% of its filled states, over all its element's atoms, and its marks are the means around their 10% and 90% points. Its count includes its share of the bonds, so a formally empty shell has one too.", "Energies are from the Fermi level, and states are counted down to −12 eV, or −17 for Al 3p. A shell may have gaps between its marks, so its centre is a mean and needn't be a level. Weight in a distant band can pull a mark far out, and the centre too.", "Densities of states are of both spins, and are converged to about 5%, except beside narrow peaks and in dips. Those at the Fermi level are averaged over about 0.1 eV, so beside a steep edge they take in its tail.", "The rest of the states lies in shells that aren't named, such as most elements' outer s, or in no orbital, as between the atoms. Most metals' empty p shells aren't projected on, so their neighbours' counts and shares take in part of that weight."], "structure": {"cell": {"a": 3.832, "c": 7.443}, "sites": [["Rh", "2a", 0, 0, 0], ["Rh", "4d", 0, 0.5, 0.25], ["Al", "2b", 0, 0, 0.5]], "relaxed_in": "r²SCAN", "starting_structure": "a calculated one from the Open Quantum Materials Database"}, "values": {"filled_shells": {"Rh 4d": {"electrons_per_atom": 8.3, "centre_eV": -3.03, "lower_mark_eV": -5.3, "upper_mark_eV": -0.9}, "Al 3p": {"electrons_per_atom": 2.1, "centre_eV": -4.12, "lower_mark_eV": -6.2, "upper_mark_eV": -1.3}}, "states_at_the_fermi_level_per_eV_per_atom": 0.66, "mean_states_per_eV_per_atom_in_ranges_from_the_fermi_level": {"−1.5 to 0 eV": 1.07, "−0.3 to 0 eV": 0.52, "0 to 0.3 eV": 1.17, "0 to 1.5 eV": 0.68}, "shares_at_the_fermi_level_percent": {"Rh 4d": 84, "Al 3p": 6, "the rest": 10}, "states_at_the_fermi_level_per_eV_per_atom_of_its_element": {"Rh 4d": 0.74, "Al 3p": 0.15}}, "ground_state": {"method": "r²SCAN", "program": "our DFT code", "energy_above_hull_meV_per_atom": 67, "magnetic_order": "none"}, "notes_on_the_results": {"notes": ["Within 1.5 eV of the Fermi level the density of states, per eV and atom and averaged over about 0.1 eV, is highest (1.84) at −1.05 eV. Within 1.5 eV of the Fermi level it is lowest (0.25) at the upper end of that range."]}, "run_times": {"this_property": ["Our DFT code, r²SCAN single point with density of states (4 atoms, 10×10×10 k-mesh, 19×19×19 k-mesh for the density of states): 21 s on 4 vCPUs (AMD EPYC)."]}}